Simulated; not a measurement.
{"formula": "FeRu2Ir6", "space_group": "C2/m", "property": "band gap", "method": {"name": "HSE06, without phonons or spin–orbit coupling", "program": "dft", "known_error": "In our tests HSE06 closed several narrow gaps, of up to 0.3 eV, and an optical one of 0.75 eV. A zero can also be false where the real crystal has a lower symmetry."}, "notes": ["The remaining notes are on the crystal's structure and ground state.", "r²SCAN puts the magnetic metals Cr, Fe and Co too low in energy beside many of their compounds, so one that has been made can seem unstable, most of all where that element is among its competing phases.", "r²SCAN can give a metal moments that are too large, or that the real one lacks, and can choose the wrong order."], "structure": {"cell": {"a": 11.427, "b": 3.815, "c": 6.03, "beta": 108.34}, "sites": [["Fe", "2a", 0, 0, 0], ["Ru", "4i", 0.4432, 0, 0.6629], ["Ir", "4i", 0.1081, 0, 0.6636], ["Ir", "4i", 0.2192, 0, 0.3325], ["Ir", "4i", 0.3345, 0, 0.0024]], "relaxed_in": "r²SCAN", "starting_structure": "a calculated one from the Alexandria database"}, "values": {"band_gap_eV": 0.0}, "ground_state": {"method": "r²SCAN", "program": "dft", "energy_above_hull_meV_per_atom": 51, "band_gap_eV": 0.0, "band_gap_with_spin_orbit_eV": 0.0, "magnetic_order": "antiferromagnetic"}, "run_times": {"this_property": ["HSE06 single point with band energies (18 atoms, 100 k-points, bands at 13 k-points, spin-polarised): 1.7 min on 32 vCPUs (AMD EPYC).", "HSE06 single point (18 atoms, 100 k-points, spin-polarised): 1.9 min on 16 vCPUs (AMD EPYC).", "Together these used 85 vCPU-minutes."]}}